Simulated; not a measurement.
{"formula": "TlLaGeSe4", "space_group": "Pbca", "property": "point defect", "of": {"defect": "Sb on Ge's site"}, "method": {"name": "HSE06 supercell at one k-point, with the atoms held where r²SCAN+rVV10 left them after a search in PBEsol, and corrected for its size", "program": "VASP 6.6.1, with our DFT code for the band gap and the permittivities, and pydefect 0.10.1 for the correction"}, "notes": ["Charges from +1 to −1 were calculated, in a supercell of 112 atoms whose images lie 13.6 Å apart. There, at one mean-value k-point, away from Γ, VASP relaxed twelve defect structures with PBEsol, and then, with r²SCAN+rVV10, the best at each charge that the defect held. A relaxation stops, often at its first step in the second functional, once it is predicted to gain under 4 meV more in the first or 8 meV in the second, and that gain is counted. One that runs out of steps may have up to 50 meV left. The size correction (after Kumagai and Oba) uses a static permittivity taken as 14.4 to 19.1 by axis. In our DFT code's perturbation theory with r²SCAN a polar vibration is too near zero in frequency to fix the permittivity, and that vibration is taken as real and very soft.", "Only the nearest neighbours are listed, so longer bonds may be left out.", "The remaining notes are on the crystal's structure and ground state.", "The gap in r²SCAN+rVV10 is typically 20 to 30% too narrow, by our tests.", "With spin–orbit coupling a gap in r²SCAN+rVV10 is usually too narrow, so it needn't be nearer the real one than the gap without."], "caution": "The crystal's structure or ground state is in some doubt; see the notes after the results.", "structure": {"cell": {"a": 7.132, "b": 19.116, "c": 11.54}, "sites": [["Tl", "8c", 0.1695, 0.1969, 0.2476], ["La", "8c", 0.2277, 0.0664, 0.8935], ["Ge", "8c", 0.2158, 0.1134, 0.5564], ["Se", "8c", 0.0331, 0.685, 0.0015], ["Se", "8c", 0.0726, 0.5844, 0.4069], ["Se", "8c", 0.0932, 0.6605, 0.7031], ["Se", "8c", 0.1232, 0.0047, 0.6411]], "relaxed_in": "r²SCAN+rVV10", "starting_structure": "a measured one from the Crystallography Open Database"}, "values": {"host_band_gap_eV": 1.99, "stable_charges": [1, -1], "transition_levels": [{"charges": "+1/-1", "above_valence_band_eV": 1.19, "below_conduction_band_eV": 0.8}]}, "ground_state": {"method": "r²SCAN+rVV10", "program": "our DFT code", "energy_above_hull_meV_per_atom": 0, "magnetic_order": "none"}, "notes_on_the_results": {"notes": ["VASP then ran HSE06 on three of the defect's structures and on the perfect cell, with the atoms held. Those are the states that were stable in r²SCAN or might become so, and the hybrid hasn't tested any other charge. The valence-band top is the perfect cell's highest level, moved by r²SCAN's step from its k-point to the true top, and the gap of 2.0 eV is HSE06's by our DFT code. These values leave out spin–orbit coupling, which narrows the ground state's gap by 0.13 eV.", "As the Fermi level rises through the gap, the defect's charge goes from +1 to −1. (+1/−1) lies 1.19 eV above the valence-band top and 0.80 eV below the conduction-band bottom. It takes more than one electron at once (negative U), and there the charge 0 lies 0.11 eV higher.", "Counting from the valence-band top, the study from r²SCAN+rVV10's energies, in the same gap, has (+1/−1) at 1.08 eV.", "At a charge of +1, it has 4 Se at 2.48 to 2.54 Å, where Ge had 4 Se at 2.34 to 2.39 Å. At a charge of −1, it has 4 Se at 2.64 to 2.82 Å, where Ge had 4 Se at 2.34 to 2.39 Å, and lies 0.6 Å off the site, and one Se atom has moved 0.9 Å away from the defect's site.", "The remaining notes are on the crystal's structure and ground state.", "The ground state's band edges weren't searched for again with spin–orbit coupling, so its gap with that may be too wide."], "on_the_method": {"known_error": "Twenty donors' levels were 0.13 eV from measured ones on average, but the eight deeper than 0.1 eV were 0.3 off and the worst 1.2."}}, "run_times": {"this_property": ["Our DFT code, r²SCAN single point (56 atoms, 6 k-points): 1.7 min on 4 vCPUs (Intel Xeon).", "Our DFT code, r²SCAN single point (56 atoms, 30 k-points): 59 s on 16 vCPUs (Intel Xeon).", "Our DFT code, r²SCAN single point with band energies, 5 runs (56 atoms): from 33 s (6 k-points, bands at 23 k-points) to 1.8 min (6 k-points, bands at 42 k-points) on 16 vCPUs, summing to 4.8 min.", "Our DFT code, HSE06 single point with band energies (56 atoms, 4 k-points, bands at 3 k-points): 17 min on 32 vCPUs (Intel Xeon).", "Our DFT code, r²SCAN DFPT Γ-point phonons, permittivity and Born charges with their ground state (56 atoms, 12 k-points, further k-points of its own for the field's response): 16 min on 16 vCPUs (Intel Xeon).", "pydefect, finite-size charge corrections, 13 runs: 2 to 3 s each on 4 vCPUs, summing to 29 s.", "Its runs, timed or not, include those on the perfect crystal, and the semilocal search for the defect's structures."]}}